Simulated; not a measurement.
{"formula": "NpI2Br", "space_group": "C2/m", "property": "relaxed structure and formation energy", "method": {"name": "r²SCAN+rVV10", "program": "dft", "known_error": "On compounds of Pa to Cm in our tests, with or without rVV10, it missed over 50 measured formation enthalpies by 0.07 to 0.08 eV per atom and 147 volumes by 2.2% on average. Its competing phases and elements may have used any of our builds."}, "notes": ["The values with spin–orbit coupling rest on a further run, with no atom moved and the spins started along c. All the others leave it out. With Pa to Cm we haven't tested the coupling's effect on the formation energy against measurement, and it can differ much between functionals and between programs.", "In our tests the cohesive energies of Th to Cm missed by up to 1 eV per atom.", "Our list of phases has no other structure of this formula, so none was compared.", "A partly filled 5f shell has several states in r²SCAN, and a calculation can end in one that is up to 0.1 eV per atom above the lowest, with another gap and another ranking of the magnetic orders.", "The moments on neptunium are the spins alone, without the orbital moment, which opposes the spin and is usually as large or larger. The real moments on neptunium, and their order, may be quite different, or they may vanish.", "Neptunium has no stable isotope, so this crystal is radioactive.", "With spin–orbit coupling a gap in r²SCAN+rVV10 is usually too narrow, so it needn't be nearer the real one than the gap without.", "r²SCAN+rVV10 can choose the wrong magnetic order, or give one to a crystal that really has none."], "caution": "Some of these results are doubtful; see the notes after them.", "values": {"formation_energy_eV_per_atom": -1.519, "energy_above_hull_meV_per_atom": 82, "cohesive_energy_eV_per_atom": 3.84, "band_gap_eV": 1.46, "gap_is_direct": false, "least_direct_gap_eV": 1.61, "density_g_per_cm3": 5.65, "volume_Å3_per_atom": 41.96, "magnetic_order": "ferromagnetic", "kind_of_order_is_decided_in_this_method": false, "net_moment_μB_per_formula_unit": 4.0, "formation_energy_with_spin_orbit_eV_per_atom": -1.452, "band_gap_with_spin_orbit_eV": 1.2, "dimensions_of_bonding": 2, "is_polar": false, "nearest_neighbours_Å": {"Np–Br": 2.88, "Np–I": 3.12}, "neighbours": {"Np": "2 Br at 2.88 Å and 4 I at 3.12 Å [NpBr₂I₄ octahedron]", "I": "2 Np at 3.12 Å (93° apart)", "Br": "2 Np at 2.88 Å (180° apart)"}, "lowest_mixture_of_other_formulas": [{"formula": "NpI3", "space_group": "Cmcm", "share_of_atoms": 0.667, "formation_energy_eV_per_atom": -1.425, "structure_is_from": "the Materials Project"}, {"formula": "NpBr3", "space_group": "P6_3/m", "share_of_atoms": 0.333, "formation_energy_eV_per_atom": -1.952, "structure_is_from": "the Materials Project"}], "energy_above_that_mixture_meV_per_atom": 82}, "structure": {"cell": {"a": 7.254, "b": 12.9, "c": 4.515, "beta": 127.38}, "sites": [["Np", "2a", 0, 0, 0], ["I", "4h", 0, 0.1664, 0.5], ["Br", "2d", 0, 0.5, 0.5]], "relaxed_in": "r²SCAN+rVV10", "before_relaxation": {"source": "a calculated one from the Alexandria database", "space_group": "P-1", "cell": {"a": 4.497, "b": 5.743, "c": 8.546, "alpha": 88.77, "beta": 74.76, "gamma": 89.3}, "sites": [["Np", "1a", 0, 0, 0], ["I", "2i", 0.3697, 0.9931, 0.2611], ["Br", "1c", 0, 0.5, 0]]}}, "notes_on_the_results": {"notes": ["DFT reaches this structure both by itself and after a learned potential has taken the relaxation's first steps. No distortion of lower symmetry was looked for, except any that an order of spins or orbitals brings, so the crystal may be unstable against one.", "The hull is built from a list of measured and predicted phases of these elements, in the same method. Most of those were relaxed by a learned potential and then loosely by DFT, which in a few left the potential's cell as it was. Where a further search of such a phase's structure and magnetic order ended lower and lowers the hull, that result counts.", "The crystal's relaxation began in space group P-1 with 4 atoms in the primitive cell, and ended within 0.03 Å of the higher symmetry of space group C2/m.", "Through its 4 I and 2 Br, Np shares edges with 2 Np, and corners with 2 Np (Np–Br–Np 180°).", "The strongest bonds, judged by their lengths, form layers, and the shortest contact between those is I–I at 4.22 Å.", "The formation energy is relative to α-Np, solid I₂ and solid Br₂.", "The magnetic order is undecided, since the lowest states are too close to rank with confidence.", "The gap depends on the order: in r²SCAN+rVV10 and on the same k-points, another state, with opposed spins and no net moment, has a gap that is 0.11 eV wider.", "The band gap is indirect, from Γ to the zone-boundary point k = (0, 1, 0). Both edges of the gap belong to the majority spin. The least direct gap within one spin lies at the zone-boundary point k = (0, 1, 0). r²SCAN puts the filled 5f levels of neptunium too high and the empty ones too low, so the real gap may be much wider than r²SCAN's, as it was by 1.5 to 2 eV in our tests of three dioxides. Here k is in the reciprocal axes of the conventional cell."]}, "run_times": {"relaxation_and_ground_state": ["The learned potential PET-OMat, first guess at the structure, which DFT may not use (4 atoms): 9 s on 4 vCPUs (AMD EPYC).", "r²SCAN+rVV10 single point, 11 runs (spin-polarised): from 48 s (8 atoms, 24 k-points, light settings) to 6.6 min (4 atoms, 48 k-points) on 4 vCPUs (Intel Xeon), summing to 42 min.", "r²SCAN+rVV10 single point, 9 runs (spin-polarised, light settings): from 19 s (8 atoms, 45 k-points) to 3.5 min (16 atoms, 12 k-points) on 16 vCPUs, summing to 13 min.", "r²SCAN+rVV10 relaxation, with its SCF unconverged, 11 runs (spin-polarised): from 48 s (4 atoms, 60 k-points) to 10 min (16 atoms, 72 k-points) on 16 vCPUs, summing to 28 min.", "r²SCAN+rVV10 relaxation, 9 runs (spin-polarised): from 96 s (4 atoms, 60 k-points, 2 steps) to 29 min (16 atoms, 18 k-points, 12 steps) on 16 vCPUs, summing to 91 min.", "r²SCAN+rVV10 relaxation, 2 runs (spin-polarised): 10 min (8 atoms, 144 k-points, 5 steps) and 14 min (16 atoms, 72 k-points, 2 steps) on 32 vCPUs (Intel Xeon).", "r²SCAN+rVV10 single point, with its SCF unconverged, 5 runs (4 atoms, spin-polarised, light settings): from 2.4 min (48 k-points) to 5.4 min (96 k-points) on 4 vCPUs (Intel Xeon), summing to 18 min.", "r²SCAN+rVV10 single point with band energies, 2 runs (4 atoms, 288 k-points, spin-polarised): 4.5 min (bands at 215 k-points) and 4.8 min (bands at 30 k-points) on 16 vCPUs (Intel Xeon).", "r²SCAN+rVV10 single point with band energies (4 atoms, 45 k-points, bands at 18 k-points, spin-polarised): 5.5 min on 4 vCPUs (Intel Xeon).", "r²SCAN+rVV10+SOC single point with band energies, 2 runs (4 atoms, 45 k-points): 2.6 min (with a search for the band edges over many further k-points) and 4.3 min (bands at 18 k-points) on 16 vCPUs.", "Together these used 57 vCPU-hours."]}}